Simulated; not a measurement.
{"conductor": "Ag (fcc)", "boundary": "Σ21 (111) twist boundary", "disorientation_deg": 21.8, "series": ["The resistance of grain boundaries in Ag (fcc): twist on (111)", "The resistance of the Σ21 (111) twist boundary in cubic conductors"], "method": "Landauer transmission at zero bias between two semi-infinite perfect crystals, from plane-wave PAW DFT in our DFT code, in r²SCAN, PBEsol and LAK (the meta-GGA of Lebeda, Aschebrock and Kümmel), all on one structure. The junction's potential comes from a slab of 147 atoms, with about 15 Å or more of each crystal, k-points that span 38 Å or more, a Gaussian smearing of 0.1 eV and no search for lower electronic states. Each crystal's potential comes from a bulk run of its own. The plane waves fade out smoothly around 420 eV in r²SCAN, 330 eV in PBEsol and 570 eV in LAK. The conductance per area, G, is averaged over the electrons' energies at 300 K, with the atoms at rest, and is summed over 1,592 inequivalent k-points in r²SCAN, which the program refined. With G₁ and G₂ the perfect crystals' ballistic conductances, the specific resistance is 1/G − (1/G₁ + 1/G₂)/2, a formula that takes the arriving electrons' directions to be randomised. 1 fΩ m² is 10⁻¹⁵ Ω m². In r²SCAN, PBEsol and LAK we left out the program's second self-consistent run, at 300 K and on refined k-points.", "structure_found_by": "The clean boundary is flat, ordered and at 0 K. 2,254 trials on interatomic potentials, ranked by the learned potential PET-MAD, proposed its forms. r²SCAN relaxed the best in a periodic bicrystal, whose boundaries are about 16 Å apart, and this is the lowest that ended soundly, or the simplest that ties with it. It was then set between two perfect crystals at r²SCAN's lattice, which were held at the offset of that bicrystal's grains, and r²SCAN relaxed the 21 Å between them again, in a slab with about 7 Å or more of each.", "tests": "On 15 ordered grain boundaries in 11 conductors, 25 Å of each crystal in the slab changed the resistance by at most 0.5%. Relaxing a region about 10 Å thicker around each of those boundaries changed its resistance by at most 2%. As a second code, SIESTA with TBtrans repeated 200 of our smaller ordered boundaries in PBEsol, on the same structures and by the same formula. Of those, 95 had a guest, and 183 were drawn at random. It gave no result on 2 more. Our DFT code's whole resistance differed from SIESTA's by a median 1.3%, and by at most 20%.", "lab_check": "This method missed its lab check. As a share of what measured polycrystals show for each boundary crossed, which is itself uncertain by up to twofold, the median resistance of clean coincidence boundaries was about 90% in Al, 20% in Cu and 20% in Ni. Against less certain measurements it was about 50% in Au and 80% in Mo. Aluminium's coherent twin resisted 9 times as much as in its one measurement, in each of two programs. Earlier studies by this method missed too, as real boundaries in bulk metals resisted more than the calculated ones.", "results": {"r²SCAN": {"specific_resistance_fOhm_m2": 0.0889, "conductance_per_fOhm_m2": 0.8043, "perfect_crystal's_ballistic_conductance_per_fOhm_m2": 0.866, "percent_of_channels_reflected": 7.15, "percent_that_must_reflect_for_want_of_a_channel_at_the_same_wavevector_of_this_cell": 3.0, "program's_estimate_of_the_k_sum's_error_in_the_conductance_percent": 0.5}, "PBEsol": {"specific_resistance_fOhm_m2": 0.0997, "conductance_per_fOhm_m2": 0.7933, "perfect_crystal's_ballistic_conductance_per_fOhm_m2": 0.861, "percent_of_channels_reflected": 7.91, "percent_that_must_reflect_for_want_of_a_channel_at_the_same_wavevector_of_this_cell": 3.0, "program's_estimate_of_the_k_sum's_error_in_the_conductance_percent": 0.5}, "LAK": {"specific_resistance_fOhm_m2": 0.0831, "conductance_per_fOhm_m2": 0.8095, "perfect_crystal's_ballistic_conductance_per_fOhm_m2": 0.868, "percent_of_channels_reflected": 6.73, "percent_that_must_reflect_for_want_of_a_channel_at_the_same_wavevector_of_this_cell": 3.0, "program's_estimate_of_the_k_sum's_error_in_the_conductance_percent": 0.1}}, "range_across_methods_as_percent_of_their_mean": 18.4, "resistivity_that_one_such_boundary_across_a_line_every_10_nm_would_add_uOhm_cm": {"r²SCAN": 0.889, "PBEsol": 0.997, "LAK": 0.831}, "copper_calculated_likewise": {"boundary": "Σ21 (111) twist boundary", "specific_resistance_fOhm_m2": {"r²SCAN": 0.101, "PBEsol": 0.103, "LAK": 0.102}, "this_boundary's_over_that": {"r²SCAN": 0.88, "PBEsol": 0.97, "LAK": 0.81}}, "the_boundary": {"about": "In r²SCAN, for the clean boundary in the periodic bicrystal. A bond joins atoms within 3.5 Å. An atom is disturbed if its neighbours lie, as a root mean square, over a tenth of the shortest bond from their places in either grain. So small an energy is sensitive to the k-points. ", "lattice_constants_A": [4.105, 4.105, 4.105], "energy_J_m2": 0.207, "excess_volume_A3_per_A2": 0.16, "repeat's_area_A2": 51.1, "the_boundary's_plane_is": "no mirror or glide plane", "disturbed_atoms_per_nm2": 27.4, "net_bonds_missing_per_nm2": 7.8, "shortest_distances_A": {"bicrystal": {"Ag–Ag": 2.7}, "bulk": {"Ag–Ag": 2.9}}}, "its_electrons": {"method": "r²SCAN", "percent_reflected_at_0.15_eV_below_the_Fermi_level_at_it_and_0.15_eV_above": [7.3, 7.1, 6.7], "least_and_most_Bader_charge_e": {"between_the_crystals": {"Ag": [-0.01, 0.0]}, "in_the_lower_crystal": {"Ag": 0.0}}}, "structure": {"repeat_in_the_plane_A": [[6.6509, 3.8399, 0.0], [-6.6509, 3.8399, 0.0]], "lower_crystal": {"fills_the_heights_below_A": 3.716, "vectors_A": [[0.9501, -2.7428, 0.0], [2.8504, -0.5486, 0.0], [1.2668, -1.0971, 2.3701]], "atoms_A": [["Ag", 0.475, 2.469, 7.271]]}, "atoms_between_A": [["Ag", -0.791, 3.568, 4.897], ["Ag", 2.06, 3.019, 4.897], ["Ag", -1.74, 6.31, 4.898], ["Ag", 1.11, 5.761, 4.898], ["Ag", 3.96, 5.213, 4.898], ["Ag", 0.16, 0.824, 4.897], ["Ag", -3.641, 4.116, 4.897], ["Ag", 0.476, 2.473, 7.27], ["Ag", -5.224, 3.568, 7.272], ["Ag", -2.375, 3.021, 7.274], ["Ag", 2.378, 4.666, 7.274], ["Ag", 3.329, 1.925, 7.271], ["Ag", 5.229, 4.118, 7.273], ["Ag", -0.473, 5.214, 7.274], ["Ag", 1.746, 1.377, 9.636], ["Ag", -1.108, 1.93, 9.643], ["Ag", 0.794, 4.118, 9.646], ["Ag", -3.958, 2.471, 9.647], ["Ag", 3.652, 3.573, 9.646], ["Ag", -2.057, 4.672, 9.648], ["Ag", -0.153, 6.859, 9.647], ["Ag", 0.157, 0.834, 11.997], ["Ag", 2.08, 3.026, 12.001], ["Ag", -3.646, 4.114, 12.008], ["Ag", -0.8, 3.587, 12.022], ["Ag", 3.963, 5.225, 12.023], ["Ag", 1.112, 5.749, 12.031], ["Ag", -1.726, 6.319, 12.035], ["Ag", 0.511, 2.516, 14.318], ["Ag", -5.283, 3.568, 14.356], ["Ag", -3.308, 5.703, 14.368], ["Ag", 5.215, 4.166, 14.4], ["Ag", -2.384, 3.034, 14.418], ["Ag", 2.424, 4.647, 14.422], ["Ag", -0.454, 5.236, 14.454], ["Ag", -2.61, 1.56, 16.847], ["Ag", -1.674, 4.335, 16.867], ["Ag", -0.661, 7.039, 16.876], ["Ag", 1.158, 4.868, 16.891], ["Ag", 3.066, 2.737, 16.931], ["Ag", -4.448, 3.803, 16.934], ["Ag", 0.219, 2.091, 16.975], ["Ag", -1.972, 5.969, 19.264], ["Ag", -2.906, 3.222, 19.271], ["Ag", 0.88, 6.527, 19.274], ["Ag", 2.771, 4.34, 19.277], ["Ag", -0.076, 3.784, 19.281], ["Ag", -1.037, 1.018, 19.282], ["Ag", 1.833, 1.586, 19.303], ["Ag", -0.388, 5.428, 21.646], ["Ag", 4.359, 3.776, 21.647], ["Ag", 2.463, 5.977, 21.647], ["Ag", -3.234, 4.875, 21.65], ["Ag", -1.336, 2.68, 21.649], ["Ag", 0.561, 0.488, 21.654], ["Ag", 1.511, 3.235, 21.655], ["Ag", 3.097, 2.684, 24.025], ["Ag", -0.705, 7.073, 24.025], ["Ag", -4.503, 3.782, 24.025], ["Ag", -1.652, 4.33, 24.024], ["Ag", 1.197, 4.881, 24.024], ["Ag", -2.604, 1.587, 24.023], ["Ag", 0.246, 2.136, 24.026]], "upper_crystal": {"fills_the_heights_above_A": 25.207, "vectors_A": [[1.9003, -2.1942, 0.0], [2.8504, 0.5486, 0.0], [1.5836, -0.5486, 2.3701]], "atoms_A": [["Ag", 1.515, 3.235, 21.652]]}}, "run_times": ["r²SCAN relaxation between two leads, in our DFT code (105 atoms): 86 s on 32 vCPUs (AMD EPYC).", "r²SCAN transmission in our DFT code (147 atoms): 11,536 s on 32 vCPUs (Intel Xeon).", "PBEsol transmission in our DFT code (147 atoms): 10,328 s on 32 vCPUs (Intel Xeon).", "LAK transmission in our DFT code (147 atoms): 7,760 s on 32 vCPUs (AMD EPYC)."]}